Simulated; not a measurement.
{"formula": "Mo2BC", "space_group": "Cmcm", "property": "pair of antisites", "of": {"defect": "B and Mo on each other's sites", "ends_as": "another defect, in which an exchanged atom lies far from the site that it was given", "charge": 0}, "method": {"name": "r²SCAN supercell, relaxed in a fixed cell", "program": "dft", "known_error": "It wasn't checked against measurement; in our tests larger cells changed it by up to 0.52 eV, and may change it by more where the two atoms aren't neighbours or leave their sites."}, "notes": ["Two nearby atoms of unlike elements, from among B and Mo, were exchanged in a supercell of 72 atoms that repeats every 9.3 Å, and all atoms were relaxed in the fixed cell.", "An element's sites are numbered in the order in which the structure lists them."], "structure": {"cell": {"a": 3.098, "b": 17.408, "c": 3.065}, "sites": [["Mo", "4c", 0, 0.0718, 0.25], ["Mo", "4c", 0, 0.3153, 0.25], ["B", "4c", 0, 0.4716, 0.25], ["C", "4c", 0, 0.1914, 0.25]], "relaxed_in": "r²SCAN", "starting_structure": "a calculated one from the Materials Project"}, "values": {"energy_to_exchange_two_nearby_atoms_eV": 7.59}, "ground_state": {"method": "r²SCAN", "program": "dft", "energy_above_hull_meV_per_atom": 63, "magnetic_order": "none"}, "notes_on_the_results": {"notes": ["The cheapest pair that stays exchanged is B–Mo2 (4.01 Å), whose exchange takes 7.59 eV.", "The exchanged Mo ends 1.0 Å from the site that it was given, so the energy is that of what the swap turns into, and not of a plain pair of antisites. The distances that shorten by 0.4 Å or more, to under 3.6 Å, are 2 Mo–Mo from 3.85 to 2.97 Å, 1 B–Mo from 4.10 to 2.33 Å, 2 B–Mo from 3.06 to 2.35 Å, 1 B–B from 2.72 to 1.69 Å, 2 B–C from 2.18 to 1.61 Å, 2 B–Mo from 2.93 to 2.42 Å and 14 more, which may include new bonds. In all, 2 B and 1 Mo move by 0.9 to 2.5 Å.", "A learned potential (PET-OMat) gave DFT its first guess. It also pushed the atoms around this pair to look for other minima, and the lowest that it reached in that way led DFT to the form that counts. B–Mo1 (2.33 Å), B–Mo1 (2.31 Å) and B–Mo2 (2.72 Å) don't count, since on relaxing one of the two atoms goes back to its own site. But the exchange of B–Mo1 (2.33 Å) then leaves another defect, with an atom of B 2.6 Å from the nearest B site. That takes only about 3.9 eV, on the relaxation's k-points and with no further check, so the crystal may disorder more easily than its swap suggests. Further pairs were relaxed only with that potential, which can't rule out B–Mo2 (4.10 Å), B–Mo2 (4.12 Å) and B–Mo1 (3.85 Å)."]}, "run_times": {"this_property": ["The learned potential PET-OMat, relaxations of a supercell with an antisite pair, 2 runs (72 atoms): 51 s (3 defect positions) and 79 s (4 defect positions) on 16 vCPUs.", "r²SCAN relaxation in a fixed cell, 5 runs (72 atoms, 3×3×3 k-mesh): from 74 s (5 steps) to 7.2 min (19 steps) on 16 vCPUs (Intel Xeon), summing to 16 min.", "r²SCAN single point, 10 runs: from 27 s (8 atoms, 2,160 k-points) to 4.9 min (72 atoms, 240 k-points) on 16 vCPUs, summing to 19 min.", "r²SCAN single point (8 atoms, 243 k-points): 9 s on 4 vCPUs (AMD EPYC).", "Together these used 10 vCPU-hours.", "Its runs, timed or not, include those on the perfect crystal."]}}